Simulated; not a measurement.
{"formula": "La6IrP2Se3", "space_group": "C2/m", "property": "optical response and colour of a metal", "method": {"name": "r²SCAN+rVV10", "program": "dft", "known_error": "In our tests on 21 metals, its reflectance near 633 nm missed the measured one by 4 percentage points in the median, but by 19 to 28 in copper, TiN and AuAl₂, and in an earlier test by 38 in VN."}, "notes": ["The spectrum is that of independent particles, without local fields or spin–orbit coupling. The free electrons' damping isn't calculated, but taken as 0.1 eV. The transitions between bands are smeared by 0.1 eV, and their lifetimes, which would smooth peaks and dips, are left out.", "A reflectance is a flat surface's at normal incidence, and the colour is that of its mirror reflection in daylight. They and ε are means over polarisations. The film is free-standing and has that mean ε, and the sunlight is AM1.5G. The sphere is far smaller than the wavelength, and a value for a range is a mean over photon energy. The dip is the lowest clear local minimum from 390 to 750 nm, and its place is only rough.", "r²SCAN+rVV10 misplaces the f levels of La, so the transitions from or to them are unreliable.", "The lowest plasmon is taken as the first energy at which ε₁ rises through zero with an ε₂ under 2, or under 5 if that zero is sharp. The strongest peak of energy loss can lie far higher. Over 8 eV ε₁ often grazes zero, so the plasmon can be many eV wide, and another zero could have counted. Its energy hasn't been tested against measurement."], "structure": {"cell": {"a": 18.647, "b": 4.246, "c": 8.692, "beta": 104.09}, "sites": [["La", "4i", 0.158, 0, 0.09], ["La", "4i", 0.1707, 0, 0.5759], ["La", "4i", 0.4976, 0, 0.7619], ["Ir", "2a", 0, 0, 0], ["P", "4i", 0.334, 0, 0.6639], ["Se", "2c", 0, 0, 0.5], ["Se", "4i", 0.3302, 0, 0.1662]], "relaxed_in": "r²SCAN+rVV10", "starting_structure": "a calculated one from the Alexandria database"}, "values": {"unscreened_plasma_energy_of_free_electrons_eV": 2.07, "least_unscreened_plasma_energy_over_polarisations_eV": 1.42, "polarisation_of_plasmon_and_onset": "in the direction in which the crystal conducts best", "lowest_plasmon_eV": 11.83, "interband_onset_eV": null, "reflectance_percent": {"450 nm": 33, "550 nm": 30, "633 nm": 22, "650 nm": 20}, "permittivity_at_633_nm": {"ε1": 7.3, "ε2": 1.9}, "dip_in_reflectance": {"wavelength_nm": 740, "reflectance_percent": 14}, "interband_ε2": {"0.5 eV": 40, "0.75 eV": 18, "1 eV": 7.9, "1.25 eV": 5.4, "1.5 eV": 3.7, "2 eV": 2.0, "3 eV": 9.7, "5 eV": 8.7}, "colour_CIELAB": {"L*": 61, "a*": -6, "b*": -6, "C*": 9}, "sunlight_absorbed_by_an_opaque_piece_percent": 65, "daylight_through_a_10_nm_film_percent": 57, "width_of_hyperbolic_range_eV": 0.0, "absorption_of_a_small_sphere_in_water_um2_per_um3": {"400 to 700 nm": 8.3, "700 to 1350 nm": 14}, "mean_interband_ε2_from_800_to_2500_nm": 12}, "ground_state": {"method": "r²SCAN+rVV10", "program": "dft", "energy_above_hull_meV_per_atom": 26, "magnetic_order": "none"}, "notes_on_the_results": {"notes": ["The free electrons' plasma energy is 2.07 eV (2.4 along b, 2.3 at 6° from c and 1.4 nearly perpendicular to the bc plane). The plasmon is given for light polarised in the direction in which the crystal conducts best. That polarisation's ε₁ first rises through zero at 1.36 eV, but with an ε₂ of 3.1 that is too damped to count as a plasmon. With such a loss a zero counts only if its width is under a fifth of its energy, and this one's width is 0.37 eV. The lowest zero that is sharp, or has little loss, is the plasmon at 11.83 eV.", "Up to 8 eV, the mean ε₂ of the transitions between bands has local peaks of 9.7 at 3.0 eV and 9.8 at 4.1 eV. For light polarised in the direction in which the crystal conducts best, the ε₂ of the transitions between bands is already over 1 at 0.3 eV, the lowest energy that is looked at, so no onset is given. A clear window, in which it stays under 1 just above the plasmon, is looked for only where the plasmon lies under 5 eV.", "At 633 nm, depending on the polarisation, the reflectance runs from 20 to 24%, a contrast of 4 points.", "Between 0.5 and 5 eV, a small sphere of it in water absorbs with its most prominent peak at 1.18 eV, where its cross-section for each volume is 20 μm² per μm³ and ε is −3.0 + 5.1i for the polarisation that absorbs most. By 5 eV that cross-section has risen further, to 43. The sphere's plasmon needs ε₁ near −3.5 and a small ε₂.", "From 5.79 eV to 6.20 eV, ε₁ is negative for one polarisation and positive for another, and that is the widest of several such stretches. But to count as hyperbolic it has to be larger in size than ε₂ in both, and no such range is 0.05 eV wide. Within that stretch it comes nearest at 5.95 eV, where ε is −0.62 + 8.3i at 37° from a and 0.73 + 9.3i at 22° from c."]}, "run_times": {"this_property": ["r²SCAN+rVV10 single point with independent-particle optics (12 atoms, 200 k-points, 100-point k-mesh for the optics, 239 bands, k·p interpolation between the k-points): 2.0 min on 16 vCPUs (AMD EPYC)."]}}